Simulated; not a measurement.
{"material": "amorphous SiO₂/largely crystalline HfO₂ with an oxide layer of 75% Y and 25% Sr", "family": "dipole layers between amorphous silica and largely crystalline hafnia", "design": {"dopant": "Sr", "codopant": "Y", "share": 75}, "added_cations_1e14_per_cm2": {"Sr": 1.81, "Y": 5.44}, "method": "Learned potentials made this structure. NEP89 quenched the two films, and PET-MAD relaxed them, and then, with every mass set to 25 u, melted the middle of the stack at 5000 K, held it at 3200 K for 4.5 ps, cooled it to 1400 K in 9 ps and then to 100 K, and relaxed it. r²SCAN at 500 eV (PAW, Γ point, dipole correction) then relaxed it for up to 12 steps, towards 0.12 eV/Å. Atoms tagged 0 stayed where the potentials put them, and those tagged 2 moved as one body. The undoped stacks' and crystalline oxides' values were calculated beforehand in the DFT code, with the same PAW files. A threshold shift is the vacuum step of a blank, which is the same stack with a layer of HfO₂, less this stack's.", "check_against_measurements": "This method missed its check: for six elements, differences between mean shifts were 0.32 V off, where 0.25 was allowed and predicting no change gives 0.44. That supports a large change's direction, and not its size. The other quantities are unchecked. Measured with Sr alone, in other stacks: the most negative of five caps of unknown dose (Kirsch et al., Applied Physics Letters, 2008), whose shifts were 0.25 to 0.6 V in size (Sivasubramani et al., VLSI Symposium 2007). Measured with Y alone, in other stacks: −0.14 V for 0.1 nm of its oxide, and −0.22 V for 0.7 nm (Zheng et al., IEEE Transactions on Electron Devices, 2022).", "limits": "There is no silicon channel, gate metal or fixed charge, and the layer was put at the interface by hand. The potentials have no explicit long-range electrostatics. PET-MAD's energies favour large dipoles more than r²SCAN's do, so it probably exaggerates differences between layers. The slab's free faces can set its gap. The melt's height is fixed by an assumed volume for each oxide, which the added thickness mostly repeats.", "note": "This is one small glass. Its step scatters from glass to glass by 0.6 to 1.2 V, depending on the layer, so only the mean of many is a prediction. A state's shares are as the DFT code divides it among the atoms, and another division would give other shares.", "zero_of_the_shifts": "The blank only adds HfO₂ to HfO₂, which should shift nothing, yet its vacuum step lies 0.26 ± 0.05 V from that of the stack with no layer, for an unknown cause. So the zero of these shifts is unsure by about that much, and those from the blank were mostly more negative than the measured ones.", "threshold_shift_of_all_cells_V": {"mean": -0.587, "standard_error": 0.08, "cells": 128, "mean_from_the_stack_with_no_layer": -0.322}, "r2SCAN": {"vacuum_step_hafnia_less_silica_eV": -0.044, "slab_gap_eV": 3.624, "highest_filled_state_shares": {"O": 0.95, "Si": 0.0, "Hf": 0.05, "Y": 0.0, "Sr": 0.0}, "lowest_empty_state_shares": {"O": 0.6, "Si": 0.38, "Hf": 0.01, "Y": 0.01, "Sr": 0.0}, "threshold_shift_V": -1.732, "largest_force_left_eV_per_angstrom": 0.098, "dopants": {"Sr": {"effective_coordination_number": 5.3, "oxygen_bond_angstrom": 2.531, "share_of_its_oxygens_on_Si": 0.18, "share_of_its_oxygens_on_Hf": 0.82}, "Y": {"effective_coordination_number": 5.82, "oxygen_bond_angstrom": 2.296, "share_of_its_oxygens_on_Si": 0.46, "share_of_its_oxygens_on_Hf": 0.61}}, "Si_O_Si_bridges": 41, "oxygens_on_one_Si": 13, "O_O_bonds": 0}, "structure_from_the_learned_potentials": {"cell_angstrom": [10.5, 10.5, 30.0], "elements": "O O Si O Si Si Si O O O O Si O O O O O O O Si O Si O Si O Si Si O O Si O Si O O O O O Si O O Si O Si Si O O Si O O O O Si Si O O O Si O Si O O O O O O O O Si O Si Si O O O O O Hf O O Hf Hf Hf O O Hf O O O O O Hf O O Hf Hf Hf Hf O O O O O Hf O Hf O O O Hf O O O O O O O Hf Hf Hf Hf Hf O Hf Hf O O O O O O Hf O O Hf O O O Hf O O Hf O O O Y O Y Y Y Y O Sr O O O O O O O O O Sr Y", "tags": "1010111001001001011010101001001001000011101110100000010011100111011000101121211111112112222112121211112112212112222211111121211111112111122111111111111111111111111", "positions_angstrom": [[3.494, 1.315, 10.271], [4.858, 1.587, 7.911], [4.854, 6.708, 9.826], [4.294, 5.002, 6.989], [0.39, 3.607, 11.505], [3.49, 1.865, 11.785], [9.878, 8.553, 11.555], [9.667, 4.363, 6.394], [8.791, 8.791, 8.537], [0.836, 2.079, 10.985], [9.619, 6.216, 8.057], [8.195, 3.984, 7.015], [6.981, 2.596, 10.743], [8.882, 0.385, 5.442], [7.023, 5.058, 6.658], [9.396, 3.685, 10.873], [2.601, 3.229, 6.178], [8.942, 4.089, 17.558], [0.274, 3.586, 13.098], [2.325, 1.642, 6.279], [7.879, 5.765, 13.09], [7.65, 1.052, 6.288], [0.256, 9.822, 10.849], [9.894, 7.629, 8.793], [2.664, 0.918, 12.813], [5.708, 5.776, 7.246], [1.197, 8.036, 6.518], [9.889, 6.57, 15.262], [0.794, 8.129, 8.115], [0.125, 5.529, 6.963], [5.562, 7.606, 10.903], [8.999, 10.402, 8.543], [2.305, 1.253, 7.882], [5.472, 6.332, 13.882], [0.942, 1.291, 5.536], [7.701, 0.554, 7.84], [5.988, 5.991, 8.834], [3.509, 1.893, 8.788], [8.381, 9.094, 11.676], [1.795, 9.65, 18.058], [6.579, 5.089, 13.743], [0.524, 9.231, 5.665], [3.858, 6.777, 14.108], [10.318, 0.82, 11.257], [1.373, 4.821, 11.079], [8.339, 3.732, 8.611], [2.905, 4.991, 11.678], [3.242, 3.494, 8.798], [4.696, 9.592, 7.354], [5.389, 7.23, 6.585], [7.774, 2.646, 6.235], [4.857, 0.524, 6.653], [4.173, 8.086, 7.262], [7.084, 4.468, 15.166], [3.883, 7.493, 8.756], [3.593, 0.827, 5.67], [8.369, 2.849, 9.973], [3.0, 5.789, 13.098], [9.68, 7.973, 14.521], [1.544, 5.079, 7.623], [6.196, 0.616, 5.755], [5.022, 1.568, 12.304], [3.221, 3.421, 12.003], [10.032, 7.412, 10.39], [0.556, 6.672, 5.897], [9.114, 1.131, 9.919], [3.873, 5.617, 10.57], [10.387, 0.167, 6.022], [2.803, 8.039, 6.402], [2.924, 4.26, 7.393], [6.37, 2.532, 12.301], [10.269, 0.291, 7.633], [5.246, 2.786, 21.214], [7.654, 3.018, 20.159], [6.235, 4.573, 22.734], [0.961, 0.949, 16.401], [1.96, 6.32, 23.711], [5.178, 6.328, 21.27], [3.52, 1.329, 19.746], [1.572, 6.389, 19.951], [6.546, 9.796, 17.849], [1.56, 9.745, 20.145], [3.69, 8.318, 13.618], [8.592, 8.158, 21.761], [9.645, 1.071, 23.488], [3.446, 0.377, 15.436], [0.897, 3.666, 15.703], [6.234, 1.073, 22.741], [8.431, 2.821, 23.835], [3.29, 8.071, 23.672], [7.123, 6.326, 22.116], [5.859, 7.913, 17.687], [8.637, 8.619, 17.754], [1.96, 9.817, 23.714], [4.21, 8.067, 21.794], [7.124, 2.822, 22.116], [10.428, 2.667, 17.208], [8.429, 6.315, 23.831], [7.79, 6.342, 20.076], [10.07, 9.991, 19.407], [2.764, 9.815, 21.875], [10.071, 6.347, 19.032], [9.647, 4.571, 23.476], [3.15, 8.136, 19.972], [3.074, 0.907, 17.371], [3.286, 1.069, 23.662], [0.209, 2.813, 22.772], [6.043, 9.824, 13.513], [7.124, 9.823, 22.119], [8.691, 4.611, 21.746], [2.697, 6.233, 21.795], [8.429, 9.817, 23.841], [0.208, 6.319, 22.775], [0.208, 9.817, 22.784], [6.233, 8.073, 22.743], [0.92, 4.566, 24.548], [4.215, 4.598, 21.805], [4.203, 1.026, 21.799], [4.152, 10.218, 13.77], [9.232, 4.578, 19.726], [5.189, 2.918, 19.048], [6.66, 1.355, 18.611], [9.646, 8.071, 23.484], [10.306, 9.903, 17.29], [3.288, 4.573, 23.66], [9.113, 1.025, 17.602], [0.556, 8.046, 20.562], [5.176, 9.812, 21.288], [1.844, 2.612, 18.068], [2.344, 6.311, 18.194], [1.743, 2.739, 20.088], [7.516, 9.752, 19.937], [0.92, 1.071, 24.558], [8.546, 1.175, 19.62], [4.526, 10.086, 17.833], [6.172, 4.175, 17.95], [0.762, 4.567, 20.387], [1.959, 2.818, 23.709], [0.919, 8.066, 24.556], [8.585, 1.034, 21.704], [9.083, 8.04, 19.742], [3.622, 4.171, 19.795], [1.105, 1.041, 20.785], [2.807, 2.864, 21.899], [7.2, 2.584, 16.593], [3.558, 6.65, 15.668], [6.802, 7.911, 12.6], [9.48, 4.56, 14.614], [3.696, 7.981, 17.736], [0.813, 1.75, 14.336], [6.934, 0.3, 16.149], [7.459, 6.226, 17.2], [7.373, 1.982, 13.365], [9.23, 2.322, 15.37], [8.113, 8.342, 14.379], [10.225, 9.304, 15.338], [9.89, 0.843, 12.795], [10.089, 2.64, 19.369], [4.388, 2.411, 17.236], [10.401, 8.019, 13.0], [5.863, 4.015, 12.742], [2.97, 4.529, 16.792], [8.013, 0.112, 14.24]]}, "structure_after_r2SCAN": {"cell_angstrom": [10.5, 10.5, 30.0], "elements": "O O Si O Si Si Si O O O O Si O O O O O O O Si O Si O Si O Si Si O O Si O Si O O O O O Si O O Si O Si Si O O Si O O O O Si Si O O O Si O Si O O O O O O O O Si O Si Si O O O O O Hf O O Hf Hf Hf O O Hf O O O O O Hf O O Hf Hf Hf Hf O O O O O Hf O Hf O O O Hf O O O O O O O Hf Hf Hf Hf Hf O Hf Hf O O O O O O Hf O O Hf O O O Hf O O Hf O O O Y O Y Y Y Y O Sr O O O O O O O O O Sr Y", "tags": "1010111001001001011010101001001001000011101110100000010011100111011000101121211111112112222112121211112112212112222211111121211111112111122111111111111111111111111", "positions_angstrom": [[3.614, 1.302, 10.259], [4.858, 1.587, 7.911], [4.926, 6.782, 9.817], [4.294, 5.002, 6.989], [0.571, 3.636, 11.387], [3.67, 1.862, 11.768], [10.111, 8.63, 11.467], [9.667, 4.363, 6.394], [8.791, 8.791, 8.537], [1.01, 2.116, 10.825], [9.619, 6.216, 8.057], [8.195, 3.984, 7.015], [7.204, 2.544, 10.854], [8.882, 0.385, 5.442], [7.023, 5.058, 6.658], [9.588, 3.728, 10.743], [2.601, 3.229, 6.178], [9.539, 4.188, 17.289], [0.476, 3.601, 12.969], [2.325, 1.642, 6.279], [8.103, 5.828, 12.755], [7.65, 1.052, 6.288], [0.467, 9.866, 10.695], [9.894, 7.629, 8.793], [2.859, 0.918, 12.797], [5.708, 5.776, 7.246], [1.197, 8.036, 6.518], [10.353, 6.671, 15.134], [0.794, 8.129, 8.115], [0.125, 5.529, 6.963], [5.697, 7.751, 10.781], [8.999, 10.402, 8.543], [2.305, 1.253, 7.882], [5.757, 6.345, 13.709], [0.942, 1.291, 5.536], [7.701, 0.554, 7.84], [5.988, 5.991, 8.834], [3.509, 1.893, 8.788], [8.635, 9.222, 11.631], [2.321, 9.675, 17.826], [6.921, 5.145, 13.581], [0.524, 9.231, 5.665], [4.154, 6.794, 13.941], [10.496, 0.857, 11.102], [1.57, 4.849, 10.996], [8.339, 3.732, 8.611], [3.073, 4.987, 11.66], [3.242, 3.494, 8.798], [4.696, 9.592, 7.354], [5.389, 7.23, 6.585], [7.774, 2.646, 6.235], [4.857, 0.524, 6.653], [4.173, 8.086, 7.262], [7.548, 4.59, 14.977], [3.883, 7.493, 8.756], [3.593, 0.827, 5.67], [8.496, 2.864, 9.97], [3.206, 5.734, 13.096], [10.018, 8.031, 14.377], [1.544, 5.079, 7.623], [6.196, 0.616, 5.755], [5.205, 1.553, 12.275], [3.409, 3.416, 11.948], [10.107, 7.422, 10.367], [0.556, 6.672, 5.897], [9.222, 1.147, 9.854], [4.048, 5.658, 10.598], [10.387, 0.167, 6.022], [2.803, 8.039, 6.402], [2.924, 4.26, 7.393], [6.559, 2.508, 12.393], [10.269, 0.291, 7.633], [5.844, 2.824, 20.95], [8.252, 3.074, 19.914], [6.827, 4.618, 22.478], [1.472, 0.975, 16.169], [2.552, 6.365, 23.455], [5.775, 6.375, 21.01], [4.092, 1.411, 19.465], [2.157, 6.43, 19.736], [7.03, 9.81, 17.711], [2.119, 9.767, 19.924], [3.947, 8.27, 13.321], [9.166, 8.192, 21.51], [10.238, 1.116, 23.233], [4.002, 0.082, 15.36], [1.358, 3.698, 15.488], [6.826, 1.118, 22.486], [9.024, 2.866, 23.58], [3.882, 8.116, 23.417], [7.715, 6.371, 21.86], [6.341, 7.946, 17.455], [9.21, 8.617, 17.542], [2.553, 9.862, 23.459], [4.8, 8.113, 21.543], [7.716, 2.867, 21.861], [10.942, 2.687, 17.024], [9.022, 6.36, 23.576], [8.364, 6.377, 19.802], [10.628, 10.03, 19.185], [3.362, 9.866, 21.623], [10.682, 6.388, 18.818], [10.239, 4.617, 23.22], [3.695, 8.173, 19.735], [3.624, 0.927, 17.202], [3.878, 1.114, 23.406], [0.801, 2.858, 22.517], [6.342, 9.759, 13.353], [7.716, 9.868, 21.864], [9.278, 4.674, 21.493], [3.302, 6.273, 21.552], [9.021, 9.862, 23.586], [0.8, 6.364, 22.52], [0.8, 9.862, 22.528], [6.825, 8.118, 22.487], [1.513, 4.611, 24.293], [4.81, 4.644, 21.558], [4.794, 1.074, 21.56], [4.46, 10.141, 13.586], [9.831, 4.629, 19.486], [5.725, 2.938, 18.802], [7.196, 1.401, 18.398], [10.238, 8.116, 23.229], [10.813, 9.936, 17.079], [3.88, 4.618, 23.405], [9.64, 1.042, 17.388], [1.121, 8.084, 20.364], [5.764, 9.861, 21.031], [2.399, 2.654, 17.821], [2.914, 6.321, 17.981], [2.323, 2.789, 19.856], [8.08, 9.797, 19.695], [1.512, 1.116, 24.302], [9.096, 1.225, 19.378], [5.054, 10.131, 17.77], [6.696, 4.17, 17.679], [1.343, 4.601, 20.17], [2.551, 2.863, 23.453], [1.511, 8.111, 24.3], [9.17, 1.075, 21.451], [9.68, 8.065, 19.508], [4.194, 4.213, 19.552], [1.703, 1.084, 20.535], [3.412, 2.9, 21.651], [7.588, 2.545, 16.274], [3.926, 6.76, 15.51], [7.078, 7.88, 12.415], [9.949, 4.62, 14.643], [4.174, 8.051, 17.471], [1.037, 1.746, 14.158], [7.414, 0.257, 15.997], [7.921, 6.254, 17.064], [7.439, 1.961, 13.573], [9.655, 2.364, 15.216], [8.423, 8.247, 14.231], [10.494, 9.453, 15.081], [10.045, 0.914, 12.621], [10.659, 2.679, 19.135], [4.958, 2.397, 16.921], [10.729, 8.103, 12.857], [6.079, 4.008, 12.75], [3.469, 4.552, 16.545], [8.324, 0.005, 14.065]]}, "run_times": ["melt and quench of 2 cells with the learned potential PET-MAD, 64 runs (163 atoms): 2,223 to 6,086 s each on 4 vCPUs (AMD EPYC, Intel Xeon).", "r²SCAN relaxation, 128 runs (163 atoms): 107 to 1,267 s each on 16 vCPUs (AMD EPYC, Intel Xeon).", "HSE06 single point, 4 runs (163 atoms): 440 to 743 s each on 16 vCPUs (AMD EPYC)."]}